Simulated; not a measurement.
{"step": "CH3C(C)CH* → CH3CC* + CH*", "face": "RuAl(110)", "about": "Part of a network of reactions for the thermal atomic layer deposition of RuAl on itself. The slab was cut from the crystal at rev-vdW-DF2's lattice (a = 2.993 Å), and is 6.3 Å thick, with its lowest 50% of atoms held and Al and Ru outermost. In rev-vdW-DF2 its surface energy is 42% above that of the lowest face that was tried, (100), at chemical potentials midway between those of the film's equilibria with its two neighbouring solids. In rev-vdW-DF2's tests of this slab with Cl, CO and an adatom, a finer k-mesh than the energies' moved an energy of adsorption by up to 0.007 eV (0.4%), a wider cell (where the site was the same) by 0.01 eV (0.6%), and more held layers by 0.05 eV (2.7%), where the percentages are of those energies' mean size. The clean slab has no moment in rev-vdW-DF2, but r²SCAN+rVV10 has a magnetic state that is 1 meV an atom lower, which isn't used.", "method": "Plane-wave PAW DFT in our DFT code. rev-vdW-DF2 made the structures and vibrations, from starts that learned potentials proposed, and r²SCAN+rVV10, optB88-vdW and RPBE are single points on those structures. optB88-vdW is close kin to rev-vdW-DF2, so their agreement shows little, and RPBE has no dispersion, so it binds large fragments too weakly. A star marks what is adsorbed. Each fragment is alone in its cell on a clean face, where a film that grows is crowded and rough. Energies are electronic, with no zero-point energy unless they say so. The slab is Al32Ru32, with its lowest 32 atoms held, in a cell of 1.01 nm² by 25 Å, with a dipole correction. Its k-mesh is 2×2 shifted for structures and 3×3 for energies, which are extrapolated from a Gaussian smearing of 0.2 eV. Each energy had a search for lower electronic states. rev-vdW-DF2's also tested for a magnet, and the other methods have spin only where it found one. Wavenumbers are with the slab held still, so by the reduced mass the stretch of a bond to one of its atoms is too low, by up to about half where that atom is much the lighter. Reactants and products are each at their lowest found, and apart, from runs that aren't among those timed here. Atoms count as bonded within 1.22 times the sum of their covalent radii plus 0.1 Å, and hollows of different stacking aren't told apart.", "search": "The learned potential PET-MAD began 18 scans and 40 guesses with the bonds half made, and refined the lowest, which it also tried at 24 other places. Another learned potential climbed from 32 copies of the lowest tops. DFT tried 2 of the lowest paths, and a lower one may exist. Moves between sites and conformers are taken to be faster than the step. One calculator jumped between all these structures, which is the likely cause of any warning on its trajectory's energy.", "known_errors": ["Against 15 barriers of small molecules on Ru, Rh, Ir and NiAl, derived from measurements (three are those of functionals that match molecular beams, one of them RPBE), the mean absolute error was 0.41 eV (46% of the mean size) in rev-vdW-DF2, 0.50 (55%) in r²SCAN+rVV10, 0.35 (39%) in optB88-vdW and 0.16 (18%) in RPBE. On average rev-vdW-DF2 put the 7 from the gas 0.56 eV (77%) too low, the 5 splittings on the surface 0.29 eV (31%) too low and the 3 recombinations 0.28 eV (22%) too high. In rev-vdW-DF2, 29 differences between them of over 0.2 eV (0.87 on average) were 58% off, and 86% had the right sign. So rev-vdW-DF2 missed our pass mark (0.2 eV and 25%, with differences under 50% off and 85% right in sign). RPBE met it. Trends between faces are barely tested. No measured case had a halogen, a precursor or a large ligand, or was on Mo or a silicide.", "A random 162 steps were searched again on PET-MAD alone, about three times as hard and from another seed. In rev-vdW-DF2 its top was over 0.1 eV lower (about 14% of a typical barrier) in 24, and that much higher in 11. Only 10 of the lower ones were converged saddles that lead to the products, and those were at most 0.5 eV lower.", "As a test of the program alone, VASP made r²SCAN+rVV10 single points on the same structures for 1099 steps of smaller fragments without spin. Its barriers differed from our DFT code's by a mean 0.004 eV (0.6% of their mean size), and by at most 0.03."], "outcome": "The top is a saddle that was converged on DFT's forces, with a negative curvature along its mode. DFT relaxations from its two sides gave the structures before and after it. Those could stop at 0.05 eV/Å, so either may be a shelf and no true minimum.", "top_above_the_reactants_eV": {"rev-vdW-DF2": 0.75, "r²SCAN+rVV10": 0.74, "optB88-vdW": 0.76, "RPBE": 0.83, "range": "0.09 eV, 12% of their mean size (0.02 eV without RPBE)"}, "reaction_energy_eV": {"rev-vdW-DF2": -0.34, "r²SCAN+rVV10": -0.44, "optB88-vdW": -0.32, "RPBE": -0.23, "range": "0.21 eV, 63% of their mean size (0.12 eV without RPBE)", "signs": "agree"}, "rates": {"about": "By transition-state theory, at kT/h over the highest in free energy of the top and the two sides, with no tunnelling, diffusion or count of equivalent paths. Where two fragments meet, a constant is per site, and is to be multiplied by both coverages. The adsorbate's atoms vibrate harmonically on a rigid slab, with imaginary modes and those under 50 cm⁻¹ raised to that, which understates the entropy of what is loosely bound.", "°C": [200, 300, 400], "forward": {"rev-vdW-DF2_zero_point_change_to_the_top_eV": -0.08, "rev-vdW-DF2_prefactor_over_the_top_at_300_°C_per_s": "7.6e+12", "log10_rate_constant_per_s": {"rev-vdW-DF2": [5.6, 7.0, 7.9], "r²SCAN+rVV10": [5.7, 7.0, 8.0], "optB88-vdW": [5.5, 6.8, 7.8], "RPBE": [4.8, 6.3, 7.3], "range": [0.9, 0.7, 0.7], "range_without_RPBE": [0.2, 0.2, 0.2]}}, "backward": {"rev-vdW-DF2_zero_point_change_to_the_top_eV": -0.01, "rev-vdW-DF2_prefactor_over_the_top_at_300_°C_per_s": "3.5e+12", "log10_rate_constant_per_s": {"rev-vdW-DF2": [1.0, 3.0, 4.5], "r²SCAN+rVV10": [0.0, 2.2, 3.8], "optB88-vdW": [1.0, 3.1, 4.5], "RPBE": [1.3, 3.3, 4.7], "range": [1.3, 1.1, 0.9], "range_without_RPBE": [1.0, 0.9, 0.7]}}}, "in_rev-vdW-DF2": {"apart": {"CH3C(C)CH*": "C to 2 Al and 2 Ru; C to 1 Ru; C to 2 Ru", "CH*": "C to 2 Al and 2 Ru", "CH3CC*": "C to 1 Al and 2 Ru (×2)"}, "along_the_path": {"before": {"eV_against_the_top_on_the_structures_mesh": -0.34, "parting_C2–C3_Å": 1.46, "bonded": "C to 1 Al and 2 Ru (×2); C to 1 Al"}, "top": {"eV_against_the_top_on_the_structures_mesh": 0.0, "parting_C2–C3_Å": 1.96, "bonded": "C to 1 Al and 2 Ru (×2); C to 1 Al and 1 Ru"}, "after": {"eV_against_the_top_on_the_structures_mesh": -1.01, "parting_C2–C3_Å": 3.67, "bonded": "C to 1 Al and 2 Ru; C to 1 Ru; C to 2 Al and 2 Ru"}}, "at_the_top": {"bonds_to_the_slab_Å": {"C1–Ru(s)": [1.92, 2.08], "C1–Al(s)": [2.17], "C2–Al(s)": [2.19], "C2–Ru(s)": [2.43], "C3–Al(s)": [2.02], "C3–Ru(s)": [2.03, 2.13]}, "own_bonds_Å": {"C1–C2": 1.38, "C3–H4": 1.1, "C2–C5": 1.5, "C5–H6": 1.1, "C5–H7": 1.1, "C5–H8": 1.1}, "bader_charge_e": -1.48, "bader_charges_e": {"C1": -0.62, "C2": -0.31, "C3": -0.75, "H4": 0.07, "C5": 0.06, "H6": 0.03, "H7": 0.02, "H8": 0.02}, "work_function_eV": {"clean": 4.91, "with_it": 4.51}, "d_band_centre_of_the_bonded_atoms_when_clean_eV": -0.83, "largest_move_of_a_slab_atom_Å": 0.24, "wavenumbers_cm-1": "348i 115 159 219 272 304 341 394 464 559 574 591 893 913 996 1024 1345 1386 1420 1425 2917 2978 2989 3022", "structure_Å": "C1 0.00 0.00 1.29; C2 -1.28 -0.09 1.78; C3 -2.51 1.37 1.30; H4 -2.71 1.70 2.33; C5 -1.79 -0.59 3.10; H6 -1.22 -1.48 3.41; H7 -1.67 0.19 3.87; H8 -2.86 -0.86 3.04; Al(s) -1.33 0.78 -0.23; Ru(s) 1.28 0.74 0.07; Ru(s) -0.47 -1.63 0.10; Ru(s) -2.23 3.10 0.10; Ru(s) -3.97 0.71 0.06"}}, "run_times": ["a search for a fragment's poses with the learned potential PET-MAD (72 atoms): 409 s on 16 vCPUs (AMD EPYC).", "a search for a step's saddles with the learned potential PET-MAD (72 atoms): 895 s on 16 vCPUs (AMD EPYC).", "rev-vdW-DF2 search for a saddle and its ends in our DFT code, with the learned potential PET-MAD choosing the steps (72 atoms): 457 s on 16 vCPUs (AMD EPYC).", "rev-vdW-DF2 relaxation of a slab in our DFT code (64 atoms): 22 s on 16 vCPUs (AMD EPYC).", "rev-vdW-DF2 single point on a slab in our DFT code, with a search for lower electronic states, 3 runs (64 to 72 atoms): 15 to 615 s each on 16 vCPUs (AMD EPYC, Intel Xeon).", "r²SCAN+rVV10 single point on a slab in our DFT code, with a search for lower electronic states, 2 runs (64 to 72 atoms): 202 to 308 s each on 16 vCPUs (Intel Xeon).", "optB88-vdW single point on a slab in our DFT code, with a search for lower electronic states, 2 runs (64 to 72 atoms): 29 to 70 s each on 16 vCPUs (AMD EPYC, Intel Xeon).", "RPBE single point on a slab in our DFT code, with a search for lower electronic states, 2 runs (64 to 72 atoms): 24 to 74 s each on 16 vCPUs (AMD EPYC, Intel Xeon).", "searches for saddles and their ends with a learned potential, and not DFT (72 atoms): 18 s on one shared H100.", "rev-vdW-DF2 force constants of an adsorbate by finite differences in our DFT code, 2 runs (72 atoms): 299 to 524 s each on 16 vCPUs (AMD EPYC, Intel Xeon)."]}